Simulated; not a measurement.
{"title": "Selective deposition: binding and first reactions of Hf(NO₃)₄ [tetrakis(nitrato)hafnium] on amorphous Si₃N₄ with 4.3 NH₂ and 4.3 NH per nm²", "notation": "A star marks what is bound to the surface. NO₃ is nitrato.", "series": [{"series": "Selective deposition: Hf(NO₃)₄ [tetrakis(nitrato)hafnium] on each surface", "what_changes": "the surface"}, {"series": "Selective deposition: each precursor on amorphous Si₃N₄ with 4.3 NH₂ and 4.3 NH per nm²", "what_changes": "the precursor"}], "method": {"slab": "The slab was cut from a glass that learned NEP potentials quenched from the melt, and that r²SCAN+rVV10 relaxed to zero stress. Its lower part is held, and the cut bonds there are capped with H. The learned PET-MAD-S 1.6 annealed both the glass and the slab's top, and r²SCAN+rVV10 then chose among several forms. For this record DFT relaxed all but the 39 held atoms of the slab's 105 (Si₃₁N₄₆H₂₈), in a periodic cell of 10.73 by 10.87 Å at 87° (1.16 nm²) that is 30 Å high.", "dft": "Plane-wave PAW DFT, with a cutoff of 540 eV (around which the plane waves fade out), the Γ point alone, Gaussian smearing of 0.01 eV and a dipole correction. Each gas is one molecule in a box, at the same cutoff. Structures were converged on r²SCAN+rVV10's own forces, to 0.03 eV/Å unless a doubt says otherwise, by our optimiser, in which a learned potential only chooses the next point. Each energy is then a single point with a search for lower electronic states, magnetic ones included. The values in HSE06-D3(BJ), optB88-vdW, rev-vdW-DF2 and ωB97M-V are such single points on r²SCAN+rVV10's structures, and not those methods' own minima or saddles.", "search_for_poses": "Poses of the whole molecule were proposed by the learned potential PET-MAD-S 1.6.0 and another learned potential, from 240 starts and by brief heating. DFT relaxed 6 of the lowest. The bound state is the lowest that stayed whole, of those and of the reactions' own starts, and a lower one may exist.", "search_for_reactions": "The sorts of reaction were chosen by rule, from the molecule's groups and the face's sites. Each was searched with the potential PET-MAD (PET-MAD-S 1.6, learned from r²SCAN without spin), with D3(BJ) added, from many docked starts at a few sites of each kind and from the lowest poses, by climbing from half-made bonds and by driving them. A second search with a learned potential proposed further paths. DFT followed the likeliest paths of the likeliest sorts, going by their tops and by how firmly their products are held. A product is its own path's, and a lower one may lie at another site. A saddle has a negative curvature in DFT, and was followed down on both sides. No barrier was searched for between the gas, the bound state and a path's own start. A lower path, or another reaction altogether, may exist.", "warnings": "The optimiser's points go through the program's interface for dynamics, which can warn of a trajectory's energy whenever the search jumps to an unrelated structure. A real change of electronic state at a given structure shows against its single point, and is then listed as a doubt.", "states": "All of these are r²SCAN+rVV10's, unless a key names another method. An atom's number is its place in the cell, and a bonded neighbour is any atom within about 1.3 times the sum of the covalent radii, which at a saddle can be a mere contact. Energies count from the surface before the step, with any arriving gas far away. An imaginary wavenumber is from DFT's curvature along a direction that the optimiser's model gave, so its size is a lower limit. A slab's gap and edges are those of the whole thin slab at its k-points, surface states and underside included, so they aren't the material's own. Where a molecule has no bound empty level, its LUMO is a state of its box. The dipole is the whole cell's, and is positive where its positive end is on top. Lists of vibrations hold the other atoms still, and so can give a smaller imaginary one. Positions are those of the molecule and the atoms that hold it, with the vacuum along +z."}, "known_errors": ["This method's transition states missed our check against measurements: r²SCAN+rVV10 put 18 of 19, mostly of small molecules on silicon and metals, lower against the gas than experiments do, and was off by 0.38 eV on average (76% of their mean size, or 3.7 decades in a rate at 250 °C), and rev-vdW-DF2 by 0.30 eV (59%). A second check judged r²SCAN+rVV10's mean errors by pass marks that we fixed beforehand. Its measurements are mostly of small molecules, and its desorptions mostly of weakly bound ones, near 200 K. The 55 free-energy barriers to desorption from metals were 22% off, mostly too high, which passes, but is no better than guessing one value for all (rev-vdW-DF2 was 30% off, mostly too low, and misses). Without Au and Ag r²SCAN+rVV10's error is 32%, which would miss. The 31 on bare oxides and graphite were 18% off, which passes (rev-vdW-DF2 was 29% off, and misses). The 20 prefactors of desorption were 1.5 decades off, mostly too high, which only just passes, but is no better than guessing one value for all. The 16 free-energy barriers to a first reaction on metals were 26% off, mostly too low, which misses (rev-vdW-DF2 was 26% off, mostly too low, and misses). The 14 free-energy barriers to a layer's decomposition on metals were 51% off, mostly too high, which misses, and is no better than guessing one value for all (rev-vdW-DF2 was 50% off, and misses). The worst was four times too high, in a perfect layer that left its fragments no free site, and 3 more layers gave no value. The 10 chances that a precursor reacts at a collision were 4.2 decades off, too high in 8, which misses, and is no better than guessing one value for all (rev-vdW-DF2 was 4.0 decades off, too high in 8, and misses). About half of those references are our estimates from the dose that saturates a face, whereas the calculation is for its best site. The 12 chances that H₂ or CH₄ reacts at a collision with a metal were 1.6 decades off, too high in 12, which passes (rev-vdW-DF2 was 1.0 decades off, too high in 10, and passes). The 43 full layers' densities were 27% off, which misses. On metals the outcome was right for 42 of 43 molecules that react on heating, and 18 of 27 that leave whole, which misses. Another 5 of its slowest cases hadn't ended. No rate was checked for a precursor of Mo, Ru or Hf, on a native oxide, or for any precursor on a layer.", "In r²SCAN+rVV10, 39 bound states moved by 0.02 eV on average (1% of the binding), and by 0.2 eV at most. The tops of 34 fastest reactions moved by 0.11 eV (11% of the barrier): four were lower by 0.1 to 0.5 eV, and three were higher, the worst by 0.8 and 1.2 eV. Once a slower reaction's top fell by 0.5 eV, which made it the fastest. Both searches share their potentials and their rules for sites, so they can miss the same path.", "Outside the rates, energies are electronic ones, extrapolated to no smearing, with no zero-point, thermal or entropy terms and no spin–orbit coupling. They hold for this slab and coverage, and the slab's size wasn't varied for this case.", "The face is one ideal slab, without steps, defects or impurities other than any that its description names, and it carries one such molecule in each cell.", "These are calculated steps on ideal slabs, and no forecast of whether or where a film grows, even where the methods agree. A rule that we built on such steps called 22 of 50 published cases of selective deposition rightly (44%), where always saying “no selectivity” gets 25.", "The Si₃N₄ slab isn't in its lowest form. The values here count from the slab as it was prepared, unless they say otherwise."], "doubts": ["This is one patch of 1.2 nm² of one glass, whose sites differ from each other and from other patches'. Its top has tetrahedra that share an edge, which may be unusually reactive."], "binding": {"value": {"quantity": "adsorption energy, which is negative where it binds. With its sign turned it's the barrier to desorption, if none lies in the way of adsorption", "eV": {"r²SCAN+rVV10": -1.89, "HSE06-D3(BJ)": -1.85, "optB88-vdW": -1.9, "rev-vdW-DF2": -1.59, "ωB97M-V": -1.97}, "agreement": "The slab's 5 methods with dispersion agree on the sign, and span 0.38 eV, or 20% of r²SCAN+rVV10's value."}, "relaxed_poses_above_the_lowest_in_r²SCAN+rVV10_eV": "0.00, 0.00, 0.04, 0.06, 0.17, 0.20. These are the relaxations' own energies, before any search for a lower magnetic state.", "held_by": "1 bond between its Hf and the face's N and 4 hydrogen bonds between its O and the face's H", "shortest_distances_Å": {"its Hf to the face's N": 2.28, "its O to the face's H": 2.08}, "its_most_stretched_bond": "Hf–O, by 6%", "states": {"the surface alone": {"bonded_neighbours_Å": {"N72": "H90 1.01, Si69 1.74, Si59 1.75", "H90": "N72 1.01"}, "bader_charges_e": {"N72": -1.96, "H90": 0.37}, "gap_eV": {"r²SCAN+rVV10": 3.77, "HSE06-D3(BJ)": 4.4}, "band_edges_from_the_vacuum_eV": {"r²SCAN+rVV10": {"highest_filled": -4.53, "lowest_empty": -0.76}, "HSE06-D3(BJ)": {"highest_filled": -5.15, "lowest_empty": -0.75}}, "dipole_e_Å": 0.48}, "the free molecule": {"bonded_neighbours_Å": {"Hf106": "8 O at 2.18 to 2.18, N112 2.62, N120 2.62, N108 2.62, N116 2.62"}, "bader_charges_e": {"Hf106": 2.7}, "homo_lumo_gap_eV": {"r²SCAN+rVV10": 4.41, "HSE06-D3(BJ)": 5.88}}, "the bound molecule": {"bonded_neighbours_Å": {"N72": "H90 1.03, Si69 1.83, Si59 1.85, Hf106 2.28", "H90": "N72 1.03", "Hf106": "8 O at 2.21 to 2.31, N72 2.28, N116 2.66, N112 2.68, N120 2.69, N108 2.70"}, "bader_charges_e": {"N72": -1.91, "H90": 0.41, "Hf106": 2.69, "sum over the atoms from the gas": -0.22}, "gap_eV": {"r²SCAN+rVV10": 2.12, "HSE06-D3(BJ)": 3.24}, "dipole_e_Å": -0.61}}, "vibrations": {"method": "r²SCAN+rVV10, harmonic, with imaginary wavenumbers written as negative", "moving_atoms": "H3HfN5O12", "zero_point_energy_less_the_reactants_eV": 0.07, "wavenumbers_per_cm": [3472, 3430, 3298, 1675, 1639, 1618, 1600, 1509, 1309, 1291, 1258, 1237, 1126, 1062, 1052, 1045, 1040, 1032, 804, 802, 800, 798, 790, 785, 785, 783, 749, 717, 714, 710, 708, 698, 631, 518, 507, 447, 313, 310, 302, 293, 279, 272, 262, 253, 238, 232, 217, 200, 187, 172, 160, 143, 119, 109, 104, 90, 83, 74, 70, 49, 40, 37, 30]}}, "reactions": [{"sort": "exchange of its NO₃ with the face's N–H", "equation": "N–H* + Hf(NO₃)₄ → N–Hf(NO₃)₃* + HNO₃", "reacting_bonds": {"where_the_path's_search_began": "at an NH bonded to two Si, with that group's own hydrogen", "bonds_to_form": ["H90–O110", "Hf106–N72"], "bonds_to_break": ["N72–H90"], "bonds_free_to_break_or_stay": ["Hf106–O107", "Hf106–O110"]}, "outcome": "Two saddles were found on the path.", "doubts": ["Some of these results are doubtful; see the notes after them."], "values": [{"quantity": "barrier, from the bound molecule to the highest saddle", "eV": {"HSE06-D3(BJ)": 1.06, "optB88-vdW": 1.08, "rev-vdW-DF2": 1.03, "ωB97M-V": 1.18}}, {"quantity": "energy of the highest saddle, from the reactants apart", "eV": {"HSE06-D3(BJ)": -0.79, "optB88-vdW": -0.82, "rev-vdW-DF2": -0.56, "ωB97M-V": -0.79}}, {"quantity": "reaction energy with all the products on the surface, from the reactants apart", "eV": {"r²SCAN+rVV10": -0.85, "HSE06-D3(BJ)": -0.88, "optB88-vdW": -0.91, "rev-vdW-DF2": -0.64, "ωB97M-V": -0.91}, "agreement": "The slab's 5 methods with dispersion agree on the sign, and span 0.27 eV, or 32% of r²SCAN+rVV10's value."}, {"quantity": "reaction energy with the by-product in the gas, from the reactants apart", "eV": {"r²SCAN+rVV10": -0.31, "HSE06-D3(BJ)": -0.47, "optB88-vdW": -0.39, "rev-vdW-DF2": -0.24, "ωB97M-V": -0.38}, "agreement": "The slab's 5 methods with dispersion agree on the sign, and span 0.23 eV, or 74% of r²SCAN+rVV10's value."}, {"quantity": "desorption energy of the by-product, which includes the surface's relaxation afterwards, with no barrier searched for", "eV": {"r²SCAN+rVV10": 0.54, "HSE06-D3(BJ)": 0.42, "optB88-vdW": 0.52, "rev-vdW-DF2": 0.4, "ωB97M-V": 0.53}, "agreement": "The slab's 5 methods with dispersion agree on the sign, and span 0.14 eV, or 26% of r²SCAN+rVV10's value."}], "states": [{"state": "the path's start", "is": "a minimum", "energy_eV": -1.71, "lengths_Å": {"H90–O110": 2.44, "Hf106–N72": 2.31, "N72–H90": 1.02, "Hf106–O107": 2.25, "Hf106–O110": 2.24}, "bonded_neighbours_Å": {"N72": "H90 1.02, Si69 1.82, Si59 1.86, Hf106 2.31", "H90": "N72 1.02", "Hf106": "8 O at 2.21 to 2.27, N72 2.31, N112 2.66, N120 2.67, N116 2.69, N108 2.69", "O107": "N108 1.27, Hf106 2.25", "O110": "N108 1.30, Hf106 2.24"}, "bader_charges_e": {"N72": -1.88, "H90": 0.39, "Hf106": 2.69, "O107": -0.55, "O110": -0.66, "sum over the atoms from the gas": -0.22}, "gap_eV": {"r²SCAN+rVV10": 2.06, "HSE06-D3(BJ)": 3.17}, "dipole_e_Å": -0.54}, {"state": "saddle 1", "is": "a saddle", "energy_eV": -1.43, "lengths_Å": {"H90–O110": 2.67, "Hf106–N72": 2.33, "N72–H90": 1.02, "Hf106–O107": 2.22, "Hf106–O110": 2.52}, "angles_deg": {"N72–H90–O110": 76, "Hf106–O110–H90": 60, "H90–N72–Hf106": 95, "O107–Hf106–N72": 85, "O110–Hf106–N72": 66}, "imaginary_wavenumber_per_cm": 20, "bonded_neighbours_Å": {"N72": "H90 1.02, Si69 1.81, Si59 1.85, Hf106 2.33", "H90": "N72 1.02", "Hf106": "8 O at 2.20 to 2.52, N72 2.33, N112 2.66, N120 2.69, N116 2.77, N108 2.81", "O107": "N108 1.29, Hf106 2.22", "O110": "N108 1.26, Hf106 2.52"}, "bader_charges_e": {"N72": -1.9, "H90": 0.39, "Hf106": 2.69, "O107": -0.61, "O110": -0.59}, "gap_eV": {"r²SCAN+rVV10": 2.53, "HSE06-D3(BJ)": 3.66}, "dipole_e_Å": -0.77}, {"state": "intermediate 1", "is": "a minimum", "energy_eV": -1.58, "lengths_Å": {"H90–O110": 2.43, "Hf106–N72": 2.35, "N72–H90": 1.02, "Hf106–O107": 2.17, "Hf106–O110": 3.38}, "other_bonds_since_the_reactants": "N103–Hf106 formed, and Hf106–N108 parted"}, {"state": "saddle 2", "is": "a saddle", "lengths_Å": {"H90–O110": 1.1, "Hf106–N72": 2.18, "N72–H90": 1.46, "Hf106–O107": 2.91, "Hf106–O110": 3.62}, "angles_deg": {"N72–H90–O110": 167, "Hf106–O110–H90": 34, "H90–N72–Hf106": 97, "O107–Hf106–N72": 74, "O110–Hf106–N72": 44}, "imaginary_wavenumber_per_cm": 79, "bonded_neighbours_Å": {"N72": "Si69 1.77, Si59 1.80, Hf106 2.18", "H90": "O110 1.10", "Hf106": "N72 2.18, N103 2.32, N112 2.67, N116 2.69, N120 2.71, O114 2.22, O111 2.23, O119 2.24, O115 2.24, O118 2.27, O122 2.31", "O107": "N108 1.23", "O110": "H90 1.10, N108 1.36"}, "bader_charges_e": {"N72": -2.15, "H90": 0.6, "Hf106": 2.66, "O107": -0.5, "O110": -0.71}, "gap_eV": {"r²SCAN+rVV10": 2.32, "HSE06-D3(BJ)": 3.43}, "dipole_e_Å": -0.76, "other_bonds_since_the_reactants": "N103–Hf106 formed, and Hf106–N108 parted"}, {"state": "the path's end", "is": "a minimum", "energy_eV": -0.85, "lengths_Å": {"H90–O110": 1.01, "Hf106–N72": 2.12, "N72–H90": 1.81, "Hf106–O107": 3.68, "Hf106–O110": 3.89}, "bonded_neighbours_Å": {"N72": "Si69 1.77, Si59 1.79, Hf106 2.12", "H90": "O110 1.01", "Hf106": "N72 2.12, N103 2.32, N112 2.66, N116 2.69, N120 2.71, O114 2.21, O111 2.23, O118 2.26, O115 2.26, O119 2.26, O122 2.29", "O107": "N108 1.21", "O110": "H90 1.01, N108 1.38"}, "bader_charges_e": {"N72": -2.16, "H90": 0.62, "Hf106": 2.64, "O107": -0.45, "O110": -0.72}, "gap_eV": {"r²SCAN+rVV10": 2.36, "HSE06-D3(BJ)": 3.48}, "dipole_e_Å": -0.72, "other_bonds_since_the_reactants": "N103–Hf106 formed, and Hf106–N108 parted"}, {"state": "the surface after the step", "is": "a minimum", "lengths_Å": {"Hf106–N72": 2.04}, "bonded_neighbours_Å": {"N72": "Si69 1.76, Si59 1.76, Hf106 2.04", "Hf106": "N72 2.04, N103 2.35, N112 2.67, N116 2.71, N120 2.71, O114 2.21, O111 2.26, O118 2.26, O122 2.28, O119 2.28, O115 2.29"}, "bader_charges_e": {"N72": -2.15, "Hf106": 2.63}, "gap_eV": {"r²SCAN+rVV10": 2.37, "HSE06-D3(BJ)": 3.47}, "band_edges_from_the_vacuum_eV": {"r²SCAN+rVV10": {"highest_filled": -6.1, "lowest_empty": -3.73}, "HSE06-D3(BJ)": {"highest_filled": -6.73, "lowest_empty": -3.26}}, "dipole_e_Å": -0.53, "other_bonds_since_the_reactants": "N103–Hf106 formed"}, {"state": "the leaving gas", "is": "a molecule of NHO₃", "lengths_Å": {"H90–O110": 0.97}, "bonded_neighbours_Å": {"H90": "O110 0.97", "O107": "N108 1.19", "O110": "H90 0.97, N108 1.42"}, "bader_charges_e": {"H90": 0.6, "O107": -0.4, "O110": -0.68}, "homo_lumo_gap_eV": {"r²SCAN+rVV10": 5.13, "HSE06-D3(BJ)": 6.71}}], "vibrations_at_its_top": {"method": "r²SCAN+rVV10, harmonic, with imaginary wavenumbers written as negative", "moving_atoms": "H5HfN6O12Si2", "zero_point_energy_less_the_reactants_eV": 0.03, "wavenumbers_per_cm": [3537, 3464, 3451, 3418, 1734, 1670, 1620, 1614, 1580, 1558, 1512, 1314, 1281, 1251, 1241, 1214, 1182, 1166, 1068, 1052, 1035, 967, 961, 956, 809, 804, 804, 797, 794, 788, 783, 777, 766, 717, 714, 710, 703, 702, 655, 642, 613, 590, 567, 541, 507, 467, 422, 420, 387, 352, 313, 300, 292, 279, 272, 262, 251, 240, 235, 230, 202, 189, 177, 170, 139, 135, 108, 108, 92, 89, 83, 75, 66, 60, 52, 50, 32, -83]}, "positions_Å": {"saddle 2": "Si59 -0.10 8.63 12.44; Si69 2.15 9.33 12.78; N72 0.87 8.91 13.93; H90 0.37 7.73 14.64; Hf106 1.29 10.12 15.70; O107 1.26 7.35 16.61; N108 0.33 6.63 16.26; O109 -0.13 5.71 16.87; O110 -0.22 6.90 15.05; O111 0.76 11.49 17.37; N112 1.22 10.71 18.30; O113 1.21 10.99 19.45; O114 1.69 9.61 17.82; O115 3.23 8.99 15.54; N116 3.98 9.98 15.86; O117 5.17 9.95 15.79; O118 3.32 11.01 16.22; O119 -0.62 9.26 16.47; N120 -1.41 10.03 15.83; O121 -2.61 9.91 15.83; O122 -0.80 10.93 15.17", "the surface after the step": "Si59 -0.09 8.61 12.45; Si69 2.16 9.35 12.74; N72 0.90 8.91 13.88; Hf106 1.23 9.97 15.59; O111 0.65 10.90 17.56; N112 1.07 9.91 18.26; O113 1.04 9.86 19.45; O114 1.56 8.95 17.53; O115 3.20 8.83 15.40; N116 3.92 9.78 15.87; O117 5.12 9.78 15.87; O118 3.22 10.77 16.31; O119 -0.73 8.96 16.16; N120 -1.48 9.89 15.72; O121 -2.68 9.85 15.73; O122 -0.83 10.89 15.25"}, "notes_on_the_results": {"doubts": ["In saddle 2 the molecule comes within 2.9 Å of its periodic image, so the values are those of a crowded layer."]}}], "rates": {"about": "Rates are by transition-state theory, from each named method's energies on r²SCAN+rVV10's structures, with a value for each temperature. The spread is the range of the methods' logarithms. rev-vdW-DF2 and optB88-vdW are close kin, so their agreement shows little. Gases are ideal, with their translation, rigid rotation, symmetry number and spin. Calculated vibrations are r²SCAN+rVV10's harmonic ones, of the whole molecule and of the surface's light atoms that it engages. A small imaginary one counts as real, and any under 50 cm⁻¹ is raised to that. Every site is taken to cover 0.2 nm², to match the calculated one, to ignore its neighbours and to trap each molecule that strikes it while it's empty. Desorption follows from that by detailed balance. “At once” marks a constant over kT/h, about 10¹³ s⁻¹, where this theory fails and no spread is given. A reaction's rate is how fast an unreacted site is converted for good, if that were its only reaction. A product can fall back until its by-product leaves, or until a further step uses it up, which is assumed to take a second. Only the time that a site spends unreacted is counted, so a rate can exceed that step's. The rate includes the wait for a molecule, so it can't exceed the collisions, and methods that all reach that limit may still differ on the barrier. Tunnelling, other conformers and a weakly bound molecule's free gliding are left out, so the spread isn't the whole error. These are single steps on an ideal face, and not rates of growth.", "celsius": [150, 250, 350, 450], "gas_pressure_Pa": 10, "log10_collisions_with_a_site_per_second": [4.1, 4.0, 4.0, 4.0], "the_whole_molecule": {"vibrations": "calculated", "entropy_of_adsorption_J_per_mol_K_at_250_C_and_1_bar": -226, "desorption": {"log10_prefactor_per_second_at_250_C": 19.7, "arrhenius_activation_energy_eV_at_250_C": {"r²SCAN+rVV10": 1.76, "rev-vdW-DF2": 1.46, "optB88-vdW": 1.77, "HSE06-D3(BJ)": 1.73, "ωB97M-V": 1.85}, "log10_rate_constant_per_second": {"r²SCAN+rVV10": [-1.4, 2.7, 5.4, 7.3], "rev-vdW-DF2": [2.2, 5.5, 7.8, 9.4], "optB88-vdW": [-1.5, 2.6, 5.3, 7.2], "HSE06-D3(BJ)": [-1.0, 3.0, 5.7, 7.6], "ωB97M-V": [-2.4, 1.9, 4.7, 6.7], "spread": [4.6, 3.6, 3.1, 2.7]}}, "log10_share_of_sites_taken_if_it_did_not_react": {"r²SCAN+rVV10": [0.0, 0.0, -1.4, -3.3], "rev-vdW-DF2": [0.0, -1.5, -3.8, -5.4], "optB88-vdW": [0.0, 0.0, -1.3, -3.3], "HSE06-D3(BJ)": [0.0, 0.0, -1.7, -3.6], "ωB97M-V": [0.0, 0.0, -0.8, -2.8], "spread": [0.0, 1.5, 3.0, 2.6]}}, "reactions": [{"equation": "N–H* + Hf(NO₃)₄ → N–Hf(NO₃)₃* + HNO₃", "vibrations": "calculated", "over_its_transition_state_from_the_bound_molecule": {"log10_prefactor_per_second_at_250_C": 12.2, "arrhenius_activation_energy_eV_at_250_C": {"r²SCAN+rVV10": 1.05, "rev-vdW-DF2": 0.97, "optB88-vdW": 1.03, "HSE06-D3(BJ)": 1.0, "ωB97M-V": 1.12}, "log10_rate_constant_per_second": {"rev-vdW-DF2": [0.6, 2.9, 4.4, 5.4], "optB88-vdW": [0.0, 3.9, 5.0], "HSE06-D3(BJ)": [0.2, 4.1, 5.2], "ωB97M-V": [-1.2, 1.4, 3.1, 4.4]}}, "log10_reverse_rate_constant_per_second": {"rev-vdW-DF2": [11.6, 11.6], "optB88-vdW": [11.3, 11.4, 11.5, 11.6], "HSE06-D3(BJ)": [11.4, 11.5, 11.6, 11.6], "ωB97M-V": [11.1, 11.2, 11.3, 11.4]}, "desorption_of_its_by_product": {"log10_prefactor_per_second_at_250_C": 16.9, "arrhenius_activation_energy_eV_at_250_C": {"r²SCAN+rVV10": 0.46, "optB88-vdW": 0.44, "ωB97M-V": 0.45}, "log10_rate_constant_per_second": {"r²SCAN+rVV10": [11.4, 12.5, "at once", "at once"], "rev-vdW-DF2": ["at once", "at once", "at once", "at once"], "optB88-vdW": [11.6, 12.7, "at once", "at once"], "HSE06-D3(BJ)": [12.9, "at once", "at once", "at once"], "ωB97M-V": [11.5, 12.6, "at once", "at once"]}}, "log10_chance_that_a_colliding_molecule_reacts_before_it_leaves": {"r²SCAN+rVV10": [-0.1, -0.7], "rev-vdW-DF2": [-1.6, -2.7, -3.4, -4.0], "optB88-vdW": [0.0, -0.5, -1.4, -2.2], "HSE06-D3(BJ)": [0.0, -0.6, -1.6, -2.4], "ωB97M-V": [0.0, -0.6, -1.6, -2.4]}, "log10_rate_per_site_per_second": {"r²SCAN+rVV10": [-0.8, 2.0], "rev-vdW-DF2": [0.6, 1.3, 0.6, 0.0], "optB88-vdW": [-0.2, 2.6, 1.8], "HSE06-D3(BJ)": [0.2, 2.4, 1.6], "ωB97M-V": [-1.3, 1.4, 1.6]}}]}, "run_times": ["placing of the adsorbate's starts, by geometry alone: 5 s on 4 vCPUs (AMD EPYC).", "relaxations with a learned potential, and not DFT, 2 runs (122 atoms): 3 to 59 s each on one shared H100.", "anneals by molecular dynamics, and relaxations with a learned potential, and not DFT, 2 runs (117 to 122 atoms): 13 to 28 s each on one shared H100.", "search for poses with the learned potential PET-MAD-S 1.6.0 and D3 (122 atoms): 3,108 s on 16 vCPUs (AMD EPYC).", "r²SCAN+rVV10 relaxation, with the learned potential PET-MAD choosing the steps, 11 runs (105 to 122 atoms): 36 to 536 s each on 16 vCPUs (AMD EPYC, Intel Xeon).", "r²SCAN+rVV10 single point, with a search for lower electronic states, 11 runs (105 to 122 atoms): 37 to 200 s each on 16 vCPUs (AMD EPYC, Intel Xeon).", "r²SCAN+rVV10 relaxation of a molecule in the DFT code, with the learned potential PET-MAD choosing the steps (17 atoms): 43 s on 16 vCPUs (AMD EPYC).", "r²SCAN+rVV10 single point of a molecule in the DFT code, with a search for lower electronic states (17 atoms): 58 s on 16 vCPUs (AMD EPYC).", "search for the step's paths with the learned potential PET-MAD and D3(BJ) (122 atoms): 4,590 s on 32 vCPUs (AMD EPYC).", "first guesses at the step's saddles with the learned potential PET-MAD and D3(BJ) (122 atoms): 410 s on 16 vCPUs (Intel Xeon).", "searches for saddles and their ends with a learned potential, and not DFT, 3 runs (122 atoms): 43 to 566 s each on one shared H100.", "turning groups about their bonds, with no energies: 3 s on 4 vCPUs (Intel Xeon).", "checks of the proposed structures with the learned potential PET-MAD and D3(BJ) (122 atoms): 398 s on 8 vCPUs (AMD EPYC).", "r²SCAN+rVV10 search for saddles and their ends in the DFT code, with the learned potential PET-MAD choosing the steps (122 atoms): 2,515 s on 32 vCPUs (Intel Xeon).", "r²SCAN+rVV10 search for saddles and their ends in the DFT code, with the learned potential PET-MAD choosing the steps, 2 runs (122 atoms): 133 to 250 s each on one H100.", "r²SCAN+rVV10 relaxation of a molecule in the DFT code, with the learned potential PET-MAD choosing the steps (5 atoms): 78 s on 8 vCPUs (Intel Xeon).", "r²SCAN+rVV10 single point of a molecule in the DFT code, with a search for lower electronic states (5 atoms): 16 s on 8 vCPUs (AMD EPYC).", "rev-vdW-DF2 single point of a molecule in the DFT code, with a search for lower electronic states (17 atoms): 25 s on 16 vCPUs (AMD EPYC).", "optB88-vdW single point of a molecule in the DFT code, with a search for lower electronic states (17 atoms): 22 s on 16 vCPUs (AMD EPYC).", "HSE06-D3(BJ) single point of a molecule in the DFT code, with a search for lower electronic states (17 atoms): 12 s on one H100.", "ωB97M-V single point of a molecule in the DFT code, with a search for lower electronic states (17 atoms): 20 s on one H100.", "rev-vdW-DF2 single point of a molecule in the DFT code, with a search for lower electronic states (5 atoms): 56 s on 8 vCPUs (Intel Xeon).", "optB88-vdW single point of a molecule in the DFT code, with a search for lower electronic states (5 atoms): 76 s on 8 vCPUs (Intel Xeon).", "HSE06-D3(BJ) single point of a molecule in the DFT code, with a search for lower electronic states (5 atoms): 63 s on 8 vCPUs (Intel Xeon).", "ωB97M-V single point of a molecule in the DFT code, with a search for lower electronic states (5 atoms): 210 s on 8 vCPUs (Intel Xeon).", "rev-vdW-DF2 single point, with a search for lower electronic states, 2 runs (105 to 122 atoms): 24 to 56 s each on 16 vCPUs (AMD EPYC).", "optB88-vdW single point, with a search for lower electronic states, 2 runs (105 to 122 atoms): 25 to 134 s each on 16 vCPUs (AMD EPYC, Intel Xeon).", "HSE06-D3(BJ) single point, with a search for lower electronic states (105 atoms): 17 s on one H200.", "ωB97M-V single point, with a search for lower electronic states (105 atoms): 24 s on one H200.", "rev-vdW-DF2 single points on 5 structures in the DFT code, with a search for lower electronic states (122 atoms): 308 s on 16 vCPUs (Intel Xeon).", "optB88-vdW single points on 5 structures in the DFT code, with a search for lower electronic states (122 atoms): 311 s on 16 vCPUs (Intel Xeon).", "HSE06-D3(BJ) single points on 5 structures in the DFT code, with a search for lower electronic states (122 atoms): 687 s on 16 vCPUs (AMD EPYC).", "ωB97M-V single points on 5 structures in the DFT code, with a search for lower electronic states (122 atoms): 128 s on one H100.", "r²SCAN+rVV10 force constants by finite differences in the DFT code, 21 runs (17 to 122 atoms): 159 to 1,640 s each on 16 vCPUs (AMD EPYC, Intel Xeon).", "HSE06-D3(BJ) single point, with a search for lower electronic states (122 atoms): 364 s on 16 vCPUs (Intel Xeon).", "ωB97M-V single point, with a search for lower electronic states (122 atoms): 475 s on 16 vCPUs (AMD EPYC).", "r²SCAN+rVV10 force constants by finite differences in the DFT code (5 atoms): 250 s on 8 vCPUs (Intel Xeon)."]}